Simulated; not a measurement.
{"formula": "Bi2MgZrO6", "space_group": "R3", "property": "refractive index and optical absorption", "method": {"name": "r²SCAN by independent particles, moved to HSE06's gap, without excitons, local fields, phonons or spin–orbit coupling", "program": "dft", "known_error": "In our tests on 54 crystals with direct gaps over 1.2 eV, it missed the refractive index measured below the gap by 3% on average, while Abbe numbers were about a quarter too high, and absorption near the edge was often only half the measured."}, "notes": ["The onsets share the error of HSE06's gap. In our tests on 56 compounds of Tl, Pb or Bi, HSE06 without spin–orbit coupling missed the measured gap by 0.5 eV on average, and was usually too wide.", "Coordinates of k are in the reciprocal axes of the conventional cell.", "The remaining notes are on the crystal's structure and ground state.", "With spin–orbit coupling a gap in r²SCAN is usually too narrow, so it needn't be nearer the real one than the gap without."], "caution": "Some of these results are doubtful; see the notes after them.", "structure": {"cell": {"a": 5.743, "c": 14.382}, "sites": [["Bi", "3a", 0, 0, 0], ["Bi", "3a", 0, 0, 0.4965], ["Mg", "3a", 0, 0, 0.7131], ["Zr", "3a", 0, 0, 0.2148], ["O", "9b", 0.097, 0.3609, 0.7764], ["O", "9b", 0.1042, 0.7475, 0.277]], "relaxed_in": "r²SCAN", "starting_structure": "a calculated one from the Alexandria database"}, "values": {"refractive_index_at_long_wavelengths": 2.26, "electronic_permittivity": 5.11, "refractive_index_at_589_nm": 2.34, "refractive_index_at_589_nm_by_polarisation": {"across c": 2.36, "along c": 2.3}, "birefringence_at_long_wavelengths": 0.048, "birefringence_at_589_nm": 0.06, "abbe_number": 22, "onset_of_direct_absorption_at_1_per_μm_eV": 4.34, "onset_above_band_gap_eV": 0.07, "onset_of_direct_absorption_at_10_per_μm_eV": 4.44, "direct_absorption_at_589_nm_per_μm": 0, "efficiency_of_an_ideal_solar_cell_0.5_μm_thick_by_direct_absorption_percent": 0.0}, "ground_state": {"method": "r²SCAN", "program": "dft", "energy_above_hull_meV_per_atom": 48, "magnetic_order": "none"}, "notes_on_the_results": {"notes": ["Every transition is moved up by 0.67 eV, which makes the least direct gap 4.34 eV, as in HSE06. The band gap in HSE06 is 4.27 eV, and without phonons nothing is absorbed between the two.", "The transition across r²SCAN's least direct gap, at the zone-boundary point k = (0, 0.5, 1), is allowed: its Kane energy 2|p|²/m is 2.13 eV, as a mean over polarisations (2.5 across c and 1.4 along c).", "Up to 11 eV, the mean ε₂, smoothed, has peaks of 5.6 at 5.3 eV, 8.6 at 6.2 eV and 8.8 at 7.4 eV.", "Spin–orbit coupling, which is left out, narrows the least direct gap by 0.47 eV, and may move the onsets by as much.", "The remaining notes are on the crystal's structure and ground state.", "Without spin–orbit coupling, a wide gap in r²SCAN of an oxide of Bi is typically within about 10% of the measured edge of absorption."]}, "run_times": {"this_property": ["HSE06 single point with band energies (10 atoms, 50 k-points, bands at 4 k-points): 22 s on 16 vCPUs (AMD EPYC).", "r²SCAN single point with independent-particle optics, 2 runs (10 atoms, 5×5×5 k-mesh): 12 s (1 k-point for the optics, 23 empty bands) and 4.3 min (36 empty bands) on 4 vCPUs (AMD EPYC).", "Together these used 24 vCPU-minutes."]}}